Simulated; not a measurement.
{"conductor": "Rh (fcc)", "grain_boundary": "asymmetric 35.4° boundary (1 -4 1)/(-11 -4 5) (Σ27)", "guest": "C", "series": ["One C atom in each repeat of the asymmetric 35.4° boundary (1 -4 1)/(-11 -4 5) (Σ27) of Rh (fcc)"], "method_of_the_energies": "Plane-wave PAW DFT in our DFT code, at 0 K, without vibrations or spin–orbit coupling. The periodic cell has 224 atoms, and two boundaries about 17 Å apart, which an inversion makes alike. r²SCAN relaxed its atoms (to 0.015 eV/Å, on a coarser mesh, and without the program's test for saddles) and its third vector. The energies are single points on a mesh of 22 k-points in the whole zone, in a single layer along the normal, with a Gaussian smearing of 0.15 eV extrapolated to none, and with the search for lower electronic states on. Those in PBEsol and RPBE are on r²SCAN's structures, scaled evenly to each method's own bulk volume. The plane waves fade out smoothly around 540 eV in r²SCAN, 510 eV in PBEsol and 510 eV in RPBE. The segregation energy is the cost of moving the guest to the boundary from the perfect crystal, so a negative one favours the boundary. In the perfect crystal the guest has the lowest of 3 forms that r²SCAN relaxed, in holes that a learned potential proposed or in an atom's place. That cell is fixed, and has 144 sites and 72 k-points. Any of the host's atoms that are gained or lost count at the bulk's energy. The clean boundary has the same cutoffs and k-points.", "method_of_the_resistance": "Landauer transmission at zero bias between two semi-infinite perfect crystals, from plane-wave PAW DFT in our DFT code, in r²SCAN, PBEsol and LAK (the meta-GGA of Lebeda, Aschebrock and Kümmel), all on one structure. The junction's potential comes from a slab of 313 atoms, with about 15 Å or more of each crystal, k-points that span 38 Å or more, a Gaussian smearing of 0.1 eV and no search for lower electronic states. Each crystal's potential comes from a bulk run of its own. The plane waves fade out smoothly around 540 eV in r²SCAN, 510 eV in PBEsol and 570 eV in LAK. The conductance per area, G, is averaged over the electrons' energies at 300 K, with the atoms at rest, and is summed over 50 inequivalent k-points in r²SCAN, on a fixed mesh of 12×8. With G₁ and G₂ the perfect crystals' ballistic conductances, the specific resistance is 1/G − (1/G₁ + 1/G₂)/2, a formula that takes the arriving electrons' directions to be randomised. 1 fΩ m² is 10⁻¹⁵ Ω m². The junction is one boundary of the periodic cell, cut midway to the next on each side, and not relaxed again. The program's second, refined self-consistent run was left out.", "structure_found_by": "The clean boundary is the lowest that r²SCAN relaxed after a search on learned potentials. The learned potential PET-MAD relaxed one C atom in each of 166 of the boundary's holes, which gave 129 unlike sites that lie within 4 Å of its plane and beside a disturbed atom. This series takes that potential's three lowest, and others spread evenly over its ranks. This one was number 92 from the lowest, and r²SCAN relaxed it, with no annealing. The guests repeat with the cell.", "tests": "For three lone O and C atoms at such boundaries in Ru and Cu, finer meshes at the boundary changed the segregation energy by at most 0.025 eV (2.5%). A finer sum over k-points, with 15 Å of each crystal in place of 11, changed the added resistance by at most 3% of itself. Thicker grains weren't tested with a guest. Without one, grains about 1.7 times as thick changed the resistance by 7% in MoSi2, by 4% in Cu and by under 2% in seven other conductors. On 15 ordered grain boundaries in 11 conductors, 25 Å of each crystal in the slab changed the resistance by at most 0.5%. As a second code, SIESTA with TBtrans repeated 21 of our smaller general boundaries and faults in PBEsol, on the same structures and by the same formula. Of those, 9 had guests, and all were drawn at random. Our DFT code's whole resistance differed from SIESTA's by a median 0.9%, and by at most 19%.", "lab_check": "We found no usable measurement of what a known amount of an impurity adds to a boundary's resistance. On elemental metals' clean boundaries this method missed its lab check, as in earlier studies, since real polycrystals resisted up to several times as much. These energies haven't been compared with measurements.", "geometry": {"chosen": "At random, from the boundaries with unlike planes on the two sides that fit a small periodic cell, are turned by over 15° and lie over 10° from a symmetric one, leaving out those near Σ3 to Σ11. It stands for a general boundary, but isn't a draw from a real film's.", "lower grain": {"plane": "(1 -4 1)", "along_x": "[1 0 -1]"}, "upper grain": {"plane": "(-11 -4 5)", "along_x": "[1 -4 -1]"}, "disorientation_deg": 35.4, "that_smallest_equivalent_rotation's_axis_from_the_boundary's_normal_deg": 18, "sigma": 27, "largest_strain_of_either_grain_in_the_plane_percent": 0.0, "r²SCAN_lattice_constants_A": [3.801, 3.801, 3.801]}, "guests_per_nm2": 1.09, "segregation_energy_eV": {"r²SCAN": 0.19, "PBEsol": 0.27, "RPBE": 0.29}, "resistance": {"r²SCAN": {"specific_resistance_fOhm_m2": 0.474, "conductance_per_fOhm_m2": 1.112, "perfect_crystal's_ballistic_conductance_per_fOhm_m2": {"lower grain": 2.36, "upper grain": 2.35}, "percent_of_channels_reflected": {"lower grain": 52.9, "upper grain": 52.6}, "percent_that_must_reflect_for_want_of_a_channel_at_the_same_wavevector_of_this_cell": {"lower grain": 5.0, "upper grain": 4.0}, "change_in_the_resistance_on_every_other_k_point_percent": 0.8}, "PBEsol": {"specific_resistance_fOhm_m2": 0.485, "conductance_per_fOhm_m2": 1.095, "perfect_crystal's_ballistic_conductance_per_fOhm_m2": {"lower grain": 2.35, "upper grain": 2.33}, "percent_of_channels_reflected": {"lower grain": 53.3, "upper grain": 52.9}, "percent_that_must_reflect_for_want_of_a_channel_at_the_same_wavevector_of_this_cell": {"lower grain": 5.0, "upper grain": 4.0}, "change_in_the_resistance_on_every_other_k_point_percent": 0.6}, "LAK": {"specific_resistance_fOhm_m2": 0.46, "conductance_per_fOhm_m2": 1.136, "perfect_crystal's_ballistic_conductance_per_fOhm_m2": {"lower grain": 2.39, "upper grain": 2.37}, "percent_of_channels_reflected": {"lower grain": 52.5, "upper grain": 52.0}, "percent_that_must_reflect_for_want_of_a_channel_at_the_same_wavevector_of_this_cell": {"lower grain": 6.0, "upper grain": 5.0}, "change_in_the_resistance_on_every_other_k_point_percent": 0.7}}, "its_range_across_methods_as_percent_of_their_mean": 5.4, "resistivity_that_one_such_boundary_across_a_line_every_10_nm_would_add_uOhm_cm": {"r²SCAN": 4.74, "PBEsol": 4.85, "LAK": 4.6}, "the_clean_boundary": {"r²SCAN_energy_J_m2": 1.65, "specific_resistance_fOhm_m2": {"r²SCAN": 0.445, "PBEsol": 0.456, "LAK": 0.432}}, "added_resistance": {"fOhm_m2": {"r²SCAN": 0.029, "PBEsol": 0.029, "LAK": 0.027}, "as_percent_of_the_clean": {"r²SCAN": 6.5, "PBEsol": 6.4, "LAK": 6.3}, "agreement": "Every method has the resistance rise.", "fOhm_m2_on_every_other_k_point": {"r²SCAN": 0.03, "PBEsol": 0.03, "LAK": 0.028}}, "the_boundary": {"about": "In r²SCAN, against the perfect crystal with as many atoms. An atom is disturbed if its dozen or so nearest neighbours lie, as a root mean square, over 0.27 Å from their places on either side. Those counts, the distances and the holes are of the host's atoms alone. A guest's neighbours reach to 1.25 times its shortest bond to another element, allowing for the atoms' sizes.", "guests": [{"height_over_the_boundary's_plane_A": 0.8, "neighbours_A": [["Rh", 1.95], ["Rh", 1.96], ["Rh", 1.97], ["Rh", 2.11], ["Rh", 2.14]], "Voronoi_volume_A3": 9.8, "Bader_charge_e": -0.52}], "the_guest_in_the_bulk": {"sort": "an added atom", "neighbours_A": [["Rh", 2.0], ["Rh", 2.0], ["Rh", 2.0], ["Rh", 2.0], ["Rh", 2.0], ["Rh", 2.0]], "Voronoi_volume_A3": 8.0, "Bader_charge_e": -0.59}, "farthest_that_a_host_atom_moved_A": 1.11, "with_the_guests": {"repeat's_area_A2": 91.9, "excess_volume_A3_per_A2": 0.42, "disturbed_atoms_per_nm2": 42.4, "thickness_of_their_layer_A": 6.5, "change_in_pairs_within_3.24_A_per_nm2": {"Rh–Rh": -26.1}, "shortest_distances_A": {"Rh–Rh": {"here": 2.4, "in_the_bulk": 2.69}}, "roomiest_hole's_distance_to_its_atoms_A": {"here": 2.14, "in_the_bulk": 1.9}}, "clean": {"repeat's_area_A2": 91.9, "excess_volume_A3_per_A2": 0.34, "disturbed_atoms_per_nm2": 39.2, "thickness_of_their_layer_A": 6.5, "change_in_pairs_within_3.24_A_per_nm2": {"Rh–Rh": -22.8}, "shortest_distances_A": {"Rh–Rh": {"here": 2.44, "in_the_bulk": 2.69}}, "roomiest_hole's_distance_to_its_atoms_A": {"here": 2.11, "in_the_bulk": 1.9}}}, "structure": {"repeat_in_the_plane_A": [[8.0623, 0.0, 0.0], [2.6874, 11.4019, 0.0]], "lower_crystal": {"fills_the_heights_below_A": -0.224, "vectors_A": [[-2.6874, 0.0, 0.0], [0.0, -11.4019, 0.0], [1.3437, -4.4341, 0.4479]], "atoms_A": [["Rh", 1.344, 5.701, 0.0]]}, "atoms_between_A": [["Rh", 4.028, 5.692, -0.018], ["Rh", 1.344, 5.701, 0.0], ["Rh", 6.722, 5.71, 0.018], ["Rh", 8.063, 1.27, 0.454], ["Rh", 5.372, 1.268, 0.456], ["Rh", 2.684, 1.283, 0.486], ["Rh", 6.72, 8.228, 0.858], ["Rh", 4.028, 8.221, 0.869], ["Rh", 9.402, 8.233, 0.888], ["Rh", 8.079, 3.799, 1.354], ["Rh", 2.687, 3.814, 1.373], ["Rh", 5.373, 3.806, 1.374], ["Rh", 6.729, 10.758, 1.759], ["Rh", 4.037, 10.768, 1.771], ["Rh", 9.402, 10.778, 1.786], ["Rh", 5.366, 6.332, 2.238], ["Rh", 2.675, 6.332, 2.242], ["Rh", 8.061, 6.33, 2.25], ["Rh", 6.714, 1.91, 2.692], ["Rh", 1.351, 1.911, 2.717], ["Rh", 4.038, 1.889, 2.723], ["Rh", 5.38, 8.858, 3.083], ["Rh", 8.041, 8.852, 3.101], ["Rh", 2.673, 8.856, 3.108], ["Rh", 6.745, 4.409, 3.581], ["Rh", 4.008, 4.42, 3.612], ["Rh", 1.357, 4.446, 3.628], ["Rh", 2.69, 11.384, 3.994], ["Rh", 2.714, -0.006, 3.999], ["Rh", 5.375, -0.007, 4.017], ["Rh", 3.972, 6.967, 4.469], ["Rh", 6.725, 6.982, 4.472], ["Rh", 9.408, 6.976, 4.538], ["Rh", 8.041, 2.52, 4.953], ["Rh", 2.685, 2.543, 4.984], ["Rh", 5.394, 2.549, 4.992], ["Rh", 4.042, 9.478, 5.256], ["Rh", 9.348, 9.462, 5.31], ["Rh", 6.688, 9.5, 5.373], ["Rh", 5.39, 5.114, 5.667], ["Rh", 8.077, 5.107, 5.846], ["Rh", 2.658, 5.165, 5.976], ["Rh", 1.413, 0.588, 6.166], ["Rh", 6.766, 0.589, 6.207], ["Rh", 4.069, 0.643, 6.325], ["Rh", 5.289, 7.637, 6.612], ["Rh", 7.983, 7.609, 6.754], ["Rh", 1.194, 3.098, 7.167], ["Rh", 3.861, 3.145, 7.263], ["Rh", 2.663, 9.948, 7.346], ["Rh", 8.069, 10.105, 7.577], ["Rh", 6.63, 4.066, 7.653], ["Rh", 5.472, 10.069, 7.75], ["Rh", 2.342, 7.255, 7.766], ["Rh", 4.493, 5.607, 7.943], ["Rh", 5.792, 1.813, 8.156], ["Rh", 8.279, 1.056, 8.371], ["C", 4.0, 10.878, 8.741], ["Rh", 2.321, 4.67, 8.8], ["Rh", 8.133, 6.025, 8.824], ["Rh", 5.937, 7.523, 9.087], ["Rh", 3.641, 8.897, 9.373], ["Rh", 2.444, 2.114, 9.517], ["Rh", 9.48, 10.506, 9.574], ["Rh", 4.471, 0.421, 9.598], ["Rh", 8.154, 3.452, 9.733], ["Rh", 5.926, 4.966, 9.985], ["Rh", 3.659, 6.463, 10.198], ["Rh", 9.458, 7.895, 10.228], ["Rh", 7.237, 9.387, 10.356], ["Rh", 4.927, 10.924, 10.484], ["Rh", 5.856, 2.424, 10.765], ["Rh", 8.089, 0.976, 10.878], ["Rh", 3.665, 3.92, 10.992], ["Rh", 1.4, 5.389, 11.143], ["Rh", 7.254, 6.871, 11.293], ["Rh", 5.037, 8.351, 11.508], ["Rh", 2.754, 9.82, 11.7], ["Rh", 8.561, 11.329, 11.837], ["Rh", 3.631, 1.385, 11.89], ["Rh", 1.43, 2.857, 12.043], ["Rh", 7.242, 4.304, 12.178], ["Rh", 5.011, 5.808, 12.362], ["Rh", 2.746, 7.287, 12.531], ["Rh", 8.561, 8.753, 12.64], ["Rh", 6.352, 10.249, 12.818], ["Rh", 1.434, 0.323, 12.981], ["Rh", 7.222, 1.831, 13.144], ["Rh", 4.992, 3.284, 13.236], ["Rh", 2.76, 4.757, 13.394], ["Rh", 8.574, 6.224, 13.553], ["Rh", 6.357, 7.707, 13.714], ["Rh", 4.112, 9.18, 13.876], ["Rh", 9.922, 10.673, 14.017], ["Rh", 4.987, 0.762, 14.174], ["Rh", 2.757, 2.225, 14.297], ["Rh", 8.587, 3.7, 14.448], ["Rh", 6.344, 5.173, 14.586], ["Rh", 4.096, 6.661, 14.753], ["Rh", 9.912, 8.13, 14.902], ["Rh", 7.694, 9.609, 15.064], ["Rh", 5.453, 11.085, 15.192], ["Rh", 0.52, 1.171, 15.355], ["Rh", 6.34, 2.652, 15.511], ["Rh", 4.103, 4.124, 15.64], ["Rh", 1.864, 5.596, 15.788], ["Rh", 7.687, 7.072, 15.961], ["Rh", 5.452, 8.548, 16.1], ["Rh", 3.204, 10.03, 16.248], ["Rh", 6.339, 0.116, 16.407], ["Rh", 4.099, 1.593, 16.546], ["Rh", 1.865, 3.066, 16.698], ["Rh", 7.69, 4.545, 16.839], ["Rh", 5.446, 6.023, 16.994]], "upper_crystal": {"fills_the_heights_above_A": 17.069, "vectors_A": [[8.0623, 0.0, 0.0], [2.6874, 11.4019, 0.0], [-2.2395, 1.478, 0.1493]], "atoms_A": [["Rh", 5.446, 6.023, 16.994]]}}, "run_times": ["relaxations of the guest in the boundary's holes, on the learned potential PET-MAD (224 atoms): 795 s on 32 vCPUs (AMD EPYC).", "r²SCAN relaxation of the boundary with its guest, in our DFT code (224 atoms): 156 s on 32 vCPUs (AMD EPYC).", "r²SCAN single points of the grains' perfect crystals, in our DFT code (1 atoms): 13 s on 16 vCPUs (AMD EPYC 9755).", "r²SCAN relaxation of the clean boundary, in our DFT code (222 atoms): 232 s on 32 vCPUs (Intel Xeon).", "relaxations of the guest in the perfect crystal's holes, on the learned potential PET-MAD (145 atoms): 53 s on 32 vCPUs (Intel Xeon).", "r²SCAN relaxation of the guest in the perfect crystal, in our DFT code, 3 runs (144 to 145 atoms): 11 to 31 s each on one H200.", "r²SCAN single point of the perfect supercell, in our DFT code, 2 runs (144 atoms): 12 to 71 s each on one H200.", "r²SCAN single point of the guest in the perfect crystal, in our DFT code (145 atoms): 90 s on one H200.", "PBEsol relaxation of the bulk, in our DFT code (1 atoms): 6 s on 16 vCPUs (AMD EPYC).", "PBEsol single point of the guest in the perfect crystal, in our DFT code (145 atoms): 71 s on one H200.", "PBEsol single point of the perfect supercell, in our DFT code (144 atoms): 40 s on one H200.", "RPBE relaxation of the bulk, in our DFT code (1 atoms): 6 s on 16 vCPUs (AMD EPYC).", "RPBE single point of the guest in the perfect crystal, in our DFT code (145 atoms): 49 s on one H200.", "RPBE single point of the perfect supercell, in our DFT code (144 atoms): 49 s on one H200.", "r²SCAN single point of the bicrystal with its guests, in our DFT code (224 atoms): 123 s on one H100.", "r²SCAN single points of the grains' perfect crystals, in our DFT code (1 atoms): 19 s on one H100.", "PBEsol single point of the bicrystal with its guests, in our DFT code (224 atoms): 47 s on one H100.", "PBEsol single points of the grains' perfect crystals, in our DFT code (1 atoms): 16 s on one H100.", "RPBE single point of the bicrystal with its guests, in our DFT code (224 atoms): 94 s on one H100.", "RPBE single points of the grains' perfect crystals, in our DFT code (1 atoms): 16 s on one H100.", "r²SCAN single point of the bicrystal, in our DFT code (222 atoms): 110 s on one H100.", "PBEsol single point of the bicrystal, in our DFT code (222 atoms): 60 s on one H100.", "RPBE single point of the bicrystal, in our DFT code (222 atoms): 52 s on one H100.", "r²SCAN transmission in our DFT code, 2 runs (312 to 313 atoms): 294 to 299 s each on one H100.", "PBEsol transmission in our DFT code, 2 runs (312 to 313 atoms): 253 to 257 s each on one H100.", "LAK transmission in our DFT code, 2 runs (312 to 313 atoms): 326 to 344 s each on one H100.", "r²SCAN relaxation of the boundary with its guests taken out again, in our DFT code (222 atoms): 31 s on one H100."]}